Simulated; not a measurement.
{"formula": "Fe6CoIr", "space_group": "Cmmm", "property": "plasma frequency and Fermi velocity", "method": {"name": "r²SCAN", "program": "The DFT code and BoltzTraP2 26.3.1", "known_error": "In our tests on 28 metals, its plasma frequencies missed the measured ones by 13% in the median and were mostly too high, most of all in the magnets Fe and FeSn, at 1.7 and 2.6 times the measured."}, "notes": ["BoltzTraP2 interpolated the bands from 2389 irreducible k-points. The sums over the Fermi surface are at 300 K, without spin–orbit coupling. The plasma frequency is Drude's, unscreened. All electrons are taken to have one mean free path λ, which isn't calculated. Correlations that make electrons heavier are left out.", "These are the figures of the magnetic order that is given, and can change much with that order.", "The remaining notes are on the crystal's structure and ground state.", "r²SCAN puts the magnetic metals Cr, Fe and Co too low in energy beside many of their compounds, so one that has been made can seem unstable, most of all where that element is among its competing phases.", "The magnetic orders were compared without spin–orbit coupling, which is strong on Ir, and can change which is lowest.", "r²SCAN can give a metal moments that are too large, or that the real one lacks, and can choose the wrong order."], "values": {"plasma_frequency_eV": 4.88, "rms_fermi_velocity_1e5_m_per_s": 5.95, "resistivity_times_mean_free_path_1e-16_ohm_m2": 13.9, "lowest_plasma_frequency_eV": 4.59, "highest_plasma_frequency_eV": 5.1, "resistivity_times_mean_free_path_along_best_axis_1e-16_ohm_m2": 12.3, "resistivity_times_mean_free_path_along_worst_axis_1e-16_ohm_m2": 15.7, "spin_polarisation_of_current_percent": 53}, "structure": {"cell": {"a": 5.774, "b": 8.211, "c": 4.094}, "sites": [["Fe", "4e", 0.25, 0.25, 0], ["Fe", "4h", 0.2388, 0, 0.5], ["Fe", "4j", 0, 0.2521, 0.5], ["Co", "2a", 0, 0, 0], ["Ir", "2b", 0.5, 0, 0]], "relaxed_in": "r²SCAN", "starting_structure": "a calculated one from the Alexandria database"}, "ground_state": {"method": "r²SCAN", "program": "dft", "energy_above_hull_meV_per_atom": 4, "magnetic_order": "ferromagnetic"}, "notes_on_the_results": {"notes": ["The plasma frequency is 5.10 eV along a, 4.95 along c and 4.59 along b, with a root mean square of 4.88.", "The resistivity times λ is 12.3 × 10⁻¹⁶ Ω m² along a, 14.0 along c and 15.7 along b, with a harmonic mean of 13.9.", "The mean plasma frequency is 4.27 eV for the majority spin and 2.37 eV for the minority spin, which add in squares. In these sums the two spins have 0.13 and 0.18 states per eV and atom, with root-mean-square velocities of 7.96 and 3.81 × 10⁵ m/s. With one relaxation time, the current's spin polarisation is 53%, in favour of the majority spin."]}, "run_times": {"this_property": ["r²SCAN single point with band energies, 13 runs (8 atoms, 864 k-points, spin-polarised): from 17 s (bands at 137 k-points) to 29 s (bands at 434 k-points) on 16 vCPUs (AMD EPYC), summing to 5.0 min.", "BoltzTraP2, band interpolation and Boltzmann transport, 4 runs (8 atoms, 16 bands): from 28 s (137 irreducible k-points) to 73 s (2,389 irreducible k-points) on 4 vCPUs (AMD EPYC), summing to 3.0 min.", "Together these used 92 vCPU-minutes."]}}